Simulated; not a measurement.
{"formula": "LiAlO2", "space_group": "I4_1/amd", "property": "elastic stiffness", "method": {"name": "r²SCAN, from the stresses under strains of about 1% with the atoms relaxed, at 0 K", "program": "dft", "known_error": "In our tests of r²SCAN on semiconductors and insulators without moments, the bulk modulus was typically 6% from the measured one (167 crystals), and the shear modulus 4%, mostly too high (57)."}, "notes": ["The constants are the independent ones, in Voigt's notation, with x along a and y in the plane of a and b.", "The first three moduli are a polycrystal's, as Hill's means of Reuss's and Voigt's bounds, and they give the sound speeds and the Debye temperature. The hydrostatic bulk modulus is a single crystal's, in the limit of zero pressure. The minimum conductivity is Cahill's estimate of what vibrations alone would carry in the same solid fully disordered, at high temperature, and isn't the crystal's.", "An elastically stable crystal can still have unstable vibrations.", "The remaining notes are on the crystal's structure and ground state.", "The gap in r²SCAN is typically 20 to 30% too narrow, by our tests."], "values": {"bulk_modulus_GPa": 171, "shear_modulus_GPa": 142, "young_modulus_GPa": 335, "poisson_ratio": 0.17, "elastically_stable": true, "elastic_constants_GPa": {"C11": 350, "C12": 127, "C13": 101, "C33": 227, "C44": 180, "C66": 195}, "density_g_per_cm3": 3.53, "hydrostatic_bulk_modulus_GPa": 167, "bulk_modulus_bounds_GPa": [167, 176], "shear_modulus_bounds_GPa": [134, 151], "universal_anisotropy_index": 0.67, "bulk_over_shear_modulus": 1.2, "young_moduli_along_x_y_z_GPa": [283, 283, 184], "linear_compressibilities_along_x_y_z_per_TPa": [1.44, 1.44, 3.12], "longitudinal_sound_speed_km_per_s": 10.1, "transverse_sound_speed_km_per_s": 6.35, "mean_sound_speed_km_per_s": 7.0, "debye_temperature_K": 1052, "minimum_lattice_thermal_conductivity_W_per_m_K": 3.2}, "measured": ["Measured on LiAlO2 (phase not stated): Debye temperature 676 K (calorimetric, low-temperature heat capacity).", "Measured: density 3.51 g/cm³ (δ)."], "structure": {"origin_choice": 2, "cell": {"a": 3.866, "c": 8.303}, "sites": [["Li", "4a", 0, 0.75, 0.125], ["Al", "4b", 0, 0.25, 0.375], ["O", "8e", 0, 0.25, 0.1488]], "relaxed_in": "r²SCAN", "starting_structure": "a calculated one from the Open Quantum Materials Database"}, "ground_state": {"method": "r²SCAN", "program": "dft", "energy_above_hull_meV_per_atom": 32, "magnetic_order": "none"}, "notes_on_the_results": {"notes": ["The remaining notes are on the crystal's structure and ground state.", "The crystal lies 32 meV per atom above another structure of this formula, a measured one (COD 9009880) in space group R-3m."]}, "run_times": {"this_property": ["r²SCAN relaxation in a fixed cell for the elastic constants, 4 runs (8 atoms, 288 k-points): from 10 s (3 steps) to 17 s (4 steps) on 4 vCPUs (AMD EPYC), summing to 52 s."]}}